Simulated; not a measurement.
{"formula": "Rb2Li2GeO4", "space_group": "P-1", "property": "phonon spectrum", "method": {"name": "harmonic phonons by finite displacements in r²SCAN", "program": "The DFT code for the forces and phonopy 4.13 for the interpolation, with our own scripts for the force constants and sums", "known_error": "In our tests of r²SCAN on insulators without moments, the highest optical frequency at Γ, without any longitudinal shift, was typically 1.3% from the measured one (91 crystals) and the entropy at 298 K 1.2% (62), with nine in ten within about 6 and 4%, but one soft polar mode was 30% too low."}, "notes": ["The force constants are from frozen waves at 8 distinct wavevectors, on a superlattice that is at least 11 Å across.", "The LO–TO splitting is from Born charges and ε∞ found by perturbation theory with r²SCAN.", "The optical frequencies at Γ are without the shift of the longitudinal modes.", "The sums over the modes are given whether or not the crystal survives to each temperature, and leave out anharmonicity and thermal expansion.", "An instability between the calculated wavevectors could be missed, as could a weak one to a uniform strain.", "The Debye temperature is that of a Debye spectrum with the same mean frequency, and can lie far from the usual one, which rests on the sound waves.", "The dispersion's lines are in the reciprocal axes of the conventional cell, and run from Γ up to the wave that doubles the primitive cell. A point with * is interpolated, which is least sure for the lowest branches, and can make a real mode imaginary. At ζ = 0 the longitudinal modes have their shift for that direction.", "Wavevectors q are in the reciprocal axes of the conventional cell.", "The remaining notes are on the crystal's structure and ground state.", "The gap in r²SCAN is typically 20 to 30% too narrow, by our tests."], "structure": {"cell": {"a": 5.596, "b": 5.727, "c": 8.802, "alpha": 83.55, "beta": 74.19, "gamma": 85.35}, "sites": [["Rb", "2i", 0.0275, 0.1505, 0.2695], ["Rb", "2i", 0.2867, 0.7236, 0.0217], ["Li", "2i", 0.195, 0.5898, 0.4203], ["Li", "2i", 0.4273, 0.1836, 0.4392], ["Ge", "2i", 0.3556, 0.3148, 0.7235], ["O", "2i", 0.1327, 0.3595, 0.6103], ["O", "2i", 0.2285, 0.2015, 0.9179], ["O", "2i", 0.401, 0.8673, 0.3916], ["O", "2i", 0.4874, 0.4284, 0.2779]], "relaxed_in": "r²SCAN", "starting_structure": "a calculated one from the Materials Project"}, "values": {"has_imaginary_modes": false, "highest_frequency_cm-1": 792, "optical_frequencies_at_gamma_cm-1": [59, 64, 64, 74, 76, 80, 85, 96, 98, 105, 111, 118, 120, 141, 151, 176, 184, 196, 197, 213, 231, 294, 298, 298, 302, 322, 324, 345, 353, 361, 371, 388, 405, 418, 425, 434, 466, 478, 494, 523, 559, 576, 614, 646, 661, 694, 710, 725, 735, 759, 766], "highest_longitudinal_frequency_at_gamma_cm-1": 792, "frequencies_at_zone_boundary_cm-1": {"q = (1/2, 1/2, 0)": [35, 46, 56, 60, 64, 69, 70, 85, 91, 98, 100, 102, 123, 124, 134, 135, 136, 160, 179, 187, 197, 218, 221, 249, 272, 286, 298, 313, 314, 325, 345, 356, 367, 374, 402, 413, 418, 422, 429, 458, 470, 497, 549, 557, 580, 597, 677, 678, 700, 729, 731, 736, 767, 772], "q = (0, 1/2, 1/2)": [38, 44, 55, 59, 66, 68, 72, 76, 81, 86, 100, 101, 108, 116, 127, 134, 147, 168, 182, 185, 187, 207, 214, 257, 272, 285, 294, 310, 320, 331, 353, 361, 374, 377, 381, 407, 417, 434, 437, 453, 474, 497, 527, 553, 583, 612, 665, 674, 710, 718, 726, 743, 769, 772], "q = (0, 0, 1/2)": [46, 46, 51, 52, 62, 63, 65, 78, 78, 84, 89, 91, 102, 120, 121, 128, 136, 157, 179, 181, 193, 197, 216, 237, 294, 300, 302, 304, 323, 325, 346, 359, 367, 371, 386, 406, 419, 430, 433, 473, 478, 495, 524, 576, 598, 613, 647, 660, 704, 710, 735, 749, 769, 784], "q = (0, 1/2, 0)": [46, 51, 53, 56, 60, 63, 68, 84, 84, 92, 92, 104, 115, 116, 128, 130, 136, 168, 179, 180, 182, 214, 221, 258, 271, 293, 303, 306, 316, 328, 352, 363, 369, 377, 380, 408, 418, 431, 439, 453, 474, 498, 528, 553, 585, 607, 665, 682, 707, 711, 731, 757, 761, 769], "q = (1/2, 1/2, 1/2)": [46, 48, 57, 61, 68, 69, 75, 75, 95, 98, 98, 107, 109, 129, 129, 139, 148, 152, 173, 186, 197, 216, 228, 250, 269, 291, 297, 301, 312, 334, 338, 354, 374, 377, 406, 412, 416, 421, 430, 459, 469, 496, 550, 553, 579, 600, 677, 677, 697, 728, 733, 740, 765, 771], "q = (1/2, 0, 1/2)": [51, 51, 56, 58, 67, 70, 72, 74, 93, 94, 105, 107, 107, 120, 125, 139, 143, 155, 155, 178, 189, 217, 226, 228, 288, 288, 297, 315, 317, 331, 340, 356, 374, 381, 383, 414, 414, 430, 432, 442, 489, 527, 537, 546, 582, 613, 659, 664, 703, 722, 732, 755, 761, 766], "q = (1/2, 0, 0)": [51, 56, 56, 59, 60, 65, 75, 79, 89, 100, 100, 105, 112, 116, 127, 139, 148, 152, 154, 179, 193, 217, 224, 225, 288, 289, 300, 314, 330, 332, 342, 351, 369, 380, 385, 411, 416, 429, 432, 441, 493, 525, 533, 540, 583, 614, 659, 666, 708, 724, 733, 751, 763, 765]}, "dispersion_cm-1": {"(ζ, 0, 0)": {"ζ = 0": [0, 0, 0, 59, 64, 69, 74, 77, 80, 88, 96, 99, 111, 118, 118, 127, 141, 151, 176, 184, 196, 199, 214, 231, 294, 298, 299, 306, 324, 334, 345, 353, 368, 371, 404, 405, 418, 425, 434, 477, 478, 508, 528, 567, 576, 614, 661, 666, 709, 709, 735, 747, 766, 770], "ζ = 1/4*": [31, 38, 55, 62, 66, 70, 71, 75, 79, 97, 100, 102, 107, 118, 128, 133, 142, 153, 166, 181, 190, 206, 217, 229, 292, 295, 300, 310, 329, 334, 342, 350, 369, 375, 400, 406, 412, 427, 433, 453, 492, 520, 528, 551, 582, 614, 660, 665, 708, 717, 736, 747, 762, 771], "ζ = 1/2": [51, 56, 56, 59, 60, 65, 75, 79, 89, 100, 100, 105, 112, 116, 127, 139, 148, 152, 154, 179, 193, 217, 224, 225, 288, 289, 300, 314, 330, 332, 342, 351, 369, 380, 385, 411, 416, 429, 432, 441, 493, 525, 533, 540, 583, 614, 659, 666, 708, 724, 733, 751, 763, 765]}, "(0, ζ, 0)": {"ζ = 0": [0, 0, 0, 59, 64, 65, 74, 76, 80, 87, 96, 102, 111, 118, 120, 127, 141, 151, 177, 184, 196, 197, 217, 231, 294, 298, 298, 314, 324, 325, 345, 353, 364, 371, 401, 405, 418, 427, 434, 478, 486, 494, 526, 562, 576, 614, 661, 676, 701, 709, 735, 755, 766, 766], "ζ = 1/4*": [31, 36, 54, 56, 59, 65, 72, 74, 79, 90, 94, 107, 112, 116, 123, 129, 139, 161, 172, 186, 190, 204, 216, 245, 278, 296, 303, 311, 323, 326, 344, 356, 370, 376, 389, 408, 419, 429, 434, 465, 480, 496, 528, 556, 582, 611, 664, 679, 704, 708, 734, 758, 762, 767], "ζ = 1/2": [46, 51, 53, 56, 60, 63, 68, 84, 84, 92, 92, 104, 115, 116, 128, 130, 136, 168, 179, 180, 182, 214, 221, 258, 271, 293, 303, 306, 316, 328, 352, 363, 369, 377, 380, 408, 418, 431, 439, 453, 474, 498, 528, 553, 585, 607, 665, 682, 707, 711, 731, 757, 761, 769]}, "(0, 0, ζ)": {"ζ = 0": [0, 0, 0, 59, 64, 66, 74, 80, 85, 94, 96, 98, 107, 111, 118, 136, 141, 151, 178, 184, 196, 197, 214, 231, 294, 298, 301, 302, 322, 324, 345, 359, 366, 371, 389, 405, 418, 431, 434, 473, 478, 495, 524, 576, 598, 614, 647, 661, 705, 709, 735, 749, 766, 786], "ζ = 1/4*": [24, 27, 38, 58, 63, 65, 72, 76, 84, 85, 92, 95, 111, 115, 122, 126, 139, 155, 178, 183, 194, 197, 215, 234, 294, 299, 302, 303, 322, 325, 346, 359, 366, 371, 388, 406, 418, 430, 433, 473, 478, 495, 524, 576, 598, 613, 647, 661, 705, 710, 735, 749, 768, 785], "ζ = 1/2": [46, 46, 51, 52, 62, 63, 65, 78, 78, 84, 89, 91, 102, 120, 121, 128, 136, 157, 179, 181, 193, 197, 216, 237, 294, 300, 302, 304, 323, 325, 346, 359, 367, 371, 386, 406, 419, 430, 433, 473, 478, 495, 524, 576, 598, 613, 647, 660, 704, 710, 735, 749, 769, 784]}}, "density_of_states": {"bin_width_cm-1": 40, "percent_of_modes": [1, 13, 11, 8, 6, 4, 2, 7, 6, 6, 8, 3, 2, 3, 2, 2, 3, 3, 5, 4]}, "mean_frequency_cm-1": 328, "mean_frequency_by_element_cm-1": {"Rb": 85, "Li": 443, "Ge": 289, "O": 402}, "debye_temperature_of_the_mean_frequency_K": 630, "widest_gap_cm-1": 30, "branch_groups": [{"branches": 24, "range_cm-1": [0, 258], "kinetic_energy_percent": {"Rb": 50, "O": 33, "Ge": 15}}, {"branches": 22, "range_cm-1": [269, 616], "kinetic_energy_percent": {"Li": 50, "O": 43}}, {"branches": 8, "range_cm-1": [646, 792], "kinetic_energy_percent": {"O": 82, "Ge": 13}}], "zero_point_energy_meV_per_atom": 61.0, "vibrational_free_energy_meV_per_atom": {"50 K": 61, "100 K": 58, "200 K": 44, "298 K": 23, "600 K": -79, "1000 K": -269}, "vibrational_entropy_J_per_K_mol_atoms": {"50 K": 3.1, "100 K": 8.2, "200 K": 17.1, "298 K": 24.3, "600 K": 39.4, "1000 K": 51.6}, "isochoric_heat_capacity_J_per_K_mol_atoms": {"50 K": 5.2, "100 K": 9.8, "200 K": 16.1, "298 K": 19.5, "600 K": 23.2, "1000 K": 24.3}, "isochoric_specific_heat_at_298_K_J_per_g_K": 0.547, "mean_on_site_force_constant_N_per_m": {"Rb": 45, "Li": 87, "Ge": 582, "O": 199}, "rms_displacement_along_one_axis_at_298_K_Å": {"Rb": 0.136, "Li": 0.113, "Ge": 0.087, "O": 0.113}, "rms_displacement_along_one_axis_at_0_K_Å": {"Rb": 0.052, "Li": 0.08, "Ge": 0.039, "O": 0.064}, "rms_displacement_by_axis_at_298_K_Å": {"Rb": {"a": 0.134, "b": 0.136, "c": 0.134}, "Li": {"a": 0.111, "b": 0.108, "c": 0.118}, "Ge": {"a": 0.081, "b": 0.087, "c": 0.092}, "O": {"a": 0.107, "b": 0.117, "c": 0.116}}}, "ground_state": {"method": "r²SCAN", "program": "dft", "energy_above_hull_meV_per_atom": 0, "magnetic_order": "none"}, "notes_on_the_results": {"notes": ["The zone's boundary is listed only where a wave doubles the cell. The softest mode there has 72% of its kinetic energy on Rb and 18% on O."]}, "run_times": {"this_property": ["r²SCAN single point, 55 runs (18 atoms, 48 k-points): 18 to 31 s each on 4 vCPUs (AMD EPYC), summing to 20 min.", "r²SCAN single point, 189 runs (36 atoms, 24 k-points): 9 to 19 s each on 16 vCPUs (AMD EPYC), summing to 44 min.", "r²SCAN DFPT permittivity and Born charges with their ground state (18 atoms, 36 k-points, further k-points of its own for the field's response): 23 s on 16 vCPUs (AMD EPYC).", "phonopy, phonon spectrum and thermal properties from given force constants (18 atoms): 8 s on 4 vCPUs (AMD EPYC).", "phonopy, phonon density of states from given force constants (18 atoms): 3 s on 4 vCPUs (AMD EPYC).", "phonopy, phonon dispersion from given force constants (18 atoms): 1 s on 4 vCPUs (AMD EPYC).", "Together these used 13 vCPU-hours."]}}